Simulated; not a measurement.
{"property": "core-level binding energies and their shifts (XPS)", "surface": "hydroxylated monoclinic ZrO₂(-111), with 4.5 bridging OH per nm²", "species": "SiMe3(NHSiMe3) (hexamethyldisilazane), adsorbed whole. Its N is bonded to 1 Zr of the surface. It donates 1 hydrogen bond. Within the slab 1 Zr–O bond opened.", "structure_from": "r²SCAN+rVV10 in our DFT code relaxed it, after a search with a learned potential. It's the lowest structure found in which the adsorbate stays whole, and its reactions, which may lead lower, weren't searched for. In that functional it lies at -1.14 eV from the clean slab and the free adsorbate.", "series": ["Core levels after adsorption of trimethylsilyl compounds, Me3SiX, on hydroxylated monoclinic ZrO₂(-111), with 4.5 bridging OH per nm², changing the group X", "Core levels after adsorption of SiMe3(NHSiMe3) on hydroxylated crystalline oxides, changing the oxide", "Core levels after adsorption of SiMe3(NHSiMe3) on monoclinic ZrO₂(-111), changing how the surface is ended"], "slab": "The slab was cut from the bulk crystal, with 3 trilayers, of which the lowest is held. Water was split on it, at places that were sought with the learned potential PET-MAD and ranked in r²SCAN+rVV10. Its back has the same ending, which is held too. Here its cell has 31 H, 78 O, 36 Zr, 2 Si, 6 C and N in all, on 1.33 nm², which makes 0.75 of the added species per nm². Every OH bridges two Zr, whereas half of those on the like face of HfO₂ are terminal, so the two differ in their sites as well as their cation.", "definition": "A binding energy is the energy that takes one electron out of that atom's core shell, with the other electrons relaxed and the nuclei held, as in the main line of an X-ray photoelectron spectrum (XPS). It counts from the clean face's vacuum level, with the substrate's own lines held where they are on the clean face, as spectra are aligned in practice. A measured spectrum counts from the sample's Fermi level, and so lies several eV lower, so it's the distances between the lines here, the substrate's included, that compare with one. A shift is this line less the other, so that a positive one is a higher binding energy. Its initial-state part is the change in the depth of the shell's Kohn–Sham level without a hole, and its final-state part is the rest, which is negative where the hole is better screened. Satellites, multiplets and vibrations are left out.", "method": "Plane-wave PAW DFT in VASP 6.6.1, in r²SCAN, HSE06 and PBEsol, all on that one structure, with a cutoff of 450 eV, real-space projectors, Gaussian smearing of 0.05 eV, the Γ point, and the Coulomb kernel cut off across the vacuum. The PAW files are H, O, Zr_sv, Si_GW, C and N_GW. Each energy is the difference of two self-consistent total energies, with and without the hole (ΔSCF). The hole is spherical and has no spin, and the rest of the core is frozen. The runs have no spin. The electron leaves the slab. Our own classical correction turns the thin slab, with a hole in every cell, into a thick solid with one hole. It treats the hole as a charge in a layered dielectric (after Komsa and Pasquarello, Phys. Rev. Lett. 110, 095505, 2013), whose permittivity is the slab's own answer to a field in r²SCAN. With a hole the bands' fillings are held, with few or no empty bands, so VASP's warnings of too few bands and of their order are expected. The energy is minimised until a step gains under 3 meV, or for at most 16 steps (twice, if those still gain over 30), in PBEsol from the ground state's orbitals, and then in each other functional from the last one's. That aims at the state which grows out of the ground state, though where the hole pulls an empty level down, electrons can drift into it. Charges are Bader's, from critic2, and count the hole's own. They're only a rough guide to a shift, since a hole makes its atom's basin swell, and the border between two atoms of one element moves easily. So a species' gain of Bader electrons overstates what the hole draws from the slab, most of all where its atom is bonded to the surface. A bond here is a distance within about 0.4 Å of the sum of two covalent radii.", "scale": "The calculation gives only differences, so each functional is made to match one measured line of each element, which no shift depends on: Si 2p3/2 at 107.1 eV in SiH4 gas (our estimate from the 107.3 eV that Ozaki et al., 2016 give for Si 2p, which we take for the doublet's centre); N 1s at 405.52 eV in NH3 gas (as given by Jana and Herbert, 2023); C 1s at 290.84 eV in CH4 gas (as given by Wang and Chong, 2025); Zr 3d5/2 at 178.8 eV from the Fermi level in zirconium (as given by the X-Ray Data Booklet), with HSE06 made to match r²SCAN on ZrCl4 gas instead; O 1s at 539.9 eV in H2O gas (as given by Ozaki et al., 2016). ", "known_errors": "Our lab check was on OH, water and small molecules on oxides, half of them on TiO₂. r²SCAN missed 14 measured shifts between two lines of one element in one sample by 0.30 eV on average, or 11% of their mean size (HSE06 by 0.31 eV and PBEsol by 0.29 eV), and by 1.1 at most, and had the right sign in 14 of the 14 of 0.2 eV or more. It missed 4 distances between lines of unlike elements by 0.34 eV on average, or 0.16% (HSE06 by 0.26 eV and PBEsol by 0.53 eV), and by 0.5 at most. That met our own marks. It had no case like this one, with such a species on this sort of substrate, so these values' errors may be larger. A transition metal's own line in a compound is less sure: r²SCAN missed 6 measured shifts of Ti, Cr, Fe and Co between gases by 0.45 eV on average, or 18% (HSE06 by 0.30 eV). The scale of Zr is set in a metallic crystal, and carries over to other materials less well. On such scales r²SCAN's binding energies of gases were off from measurements by -0.1 to +0.1 eV for Sn, -1.2 to -0.3 eV for Ti, -1.1 to -0.3 eV for Cr, +0.3 to +0.4 eV for Fe and +0.2 to +0.9 eV for Co (at most 0.3%), and no other element was tested. A distance between such a line and another element's has that error too, and shifts between like compounds should be surer. On the molecules by which we chose the PAW files, r²SCAN's shifts differed on average from those of all-electron PySCF, whose whole core relaxes, by 0.18 eV for Si (7%; 6 molecules; 0.11 eV in the final-state part alone), 0.04 eV for N (1%; 8 molecules; 0.02 eV in the final-state part alone), 0.05 eV for C (1%; 10 molecules; 0.03 eV in the final-state part alone), 0.05 eV for Zr (2%; 4 molecules; 0.05 eV in the final-state part alone) and 0.03 eV for O (2%; 8 molecules; 0.05 eV in the final-state part alone). In tests on a few insulators and semiconductors, a line moved by 0.03 eV on average and 0.16 at most with the holes twice as far apart, at the same coverage (21 holes, in PBEsol); by 0.03 eV on average and 0.10 at most with a thicker slab (9 holes, in PBEsol); by 0.01 eV on average and 0.08 at most with a finer k-mesh (15 holes, in PBEsol); by 0.03 eV on average and 0.13 at most with a cutoff of 600 eV and exact projectors (9 holes, in r²SCAN). Between our thin slabs of one compound, the distance of the substrate's own lines from each other varies by up to about 0.4 eV (0.7 in SrTiO₃). No shift of a surface species from a free molecule was checked against measurements, and such a one also has the error of the face's vacuum level. The lines are for this coverage, and include the field of the species in the other cells. In three PBEsol tests outside metals, a quarter of the coverage moved a line by 0.14 to 0.37 eV, or 14 to 27% of the species' change to the vacuum level. A line also depends on its structure: bonds 0.02 Å shorter moved one molecule's Hf 4f by 0.22 eV.", "substrate": {"about": "Its own lines are of a hole on one atom near the clean slab's middle, which is only 5 Å under its outermost atoms, moved by their initial-state shifts to the mean of that element's atoms there.", "binding_energy_eV": {"Zr 3d5/2": {"r²SCAN": 186.1, "HSE06": 186.12, "PBEsol": 185.78}, "O 1s": {"r²SCAN": 534.66, "HSE06": 534.63, "PBEsol": 534.83}}, "standard_deviation_of_those_atoms'_levels_in_r²SCAN_eV": {"Zr": 0.05, "O": 0.22}, "electronic_permittivity_in_the_slab's_middle_in_r²SCAN": 4.9, "change_of_the_vacuum_level_from_the_clean_face's_in_r²SCAN_eV": -0.37}, "lines": [{"line": "Si 2p3/2", "atom": "Si1", "which_is": "Si in SiMe3(NHSiMe3), bonded to N and 3 C", "atoms_like_it_with_itself": 2, "bond_lengths_ang": {"N": [1.79], "C": [1.87, 1.88, 1.88]}, "height_over_the_clean_face's_outermost_heavy_atom_ang": 2.2, "binding_energy_eV": {"r²SCAN": 105.6, "HSE06": 105.64, "PBEsol": 105.57}, "shifts": [{"from": "free SiMe3(NHSiMe3)'s Si bonded to N and 3 C", "eV": {"r²SCAN": -0.29, "HSE06": -0.27, "PBEsol": -0.32}, "initial-state_part_in_r²SCAN_eV": 0.8, "final-state_part_in_r²SCAN_eV": -1.09}], "in_r²SCAN": {"bader_charge_without_and_with_the_hole_e": [2.85, 2.06], "species'_gain_of_bader_electrons_with_the_hole": 0.12, "correction_for_the_hole's_images_already_included_eV": 2.84}}, {"line": "N 1s", "atom": "N2", "which_is": "N in SiMe3(NHSiMe3), bonded to H and 2 Si, and to Zr of the surface", "atoms_like_it_with_itself": 1, "bond_lengths_ang": {"H": [1.04], "Si": [1.79, 1.8], "surface Zr": [2.55]}, "hydrogen_bonds": ["donated to O, 1.91 Å from the H"], "height_over_the_clean_face's_outermost_heavy_atom_ang": 1.3, "binding_energy_eV": {"r²SCAN": 402.73, "HSE06": 402.81, "PBEsol": 402.8}, "shifts": [{"from": "free SiMe3(NHSiMe3)'s N bonded to H and 2 Si", "eV": {"r²SCAN": -0.38, "HSE06": -0.31, "PBEsol": -0.4}, "initial-state_part_in_r²SCAN_eV": 1.06, "final-state_part_in_r²SCAN_eV": -1.44}], "in_r²SCAN": {"bader_charge_without_and_with_the_hole_e": [-1.99, -1.6], "species'_gain_of_bader_electrons_with_the_hole": 0.17, "correction_for_the_hole's_images_already_included_eV": 2.74}}, {"line": "C 1s", "atom": "C3", "which_is": "C in SiMe3(NHSiMe3), bonded to 3 H and Si", "atoms_like_it_with_itself": 6, "bond_lengths_ang": {"H": [1.09, 1.09, 1.09], "Si": [1.88]}, "height_over_the_clean_face's_outermost_heavy_atom_ang": 3.8, "binding_energy_eV": {"r²SCAN": 289.2, "HSE06": 289.23, "PBEsol": 289.23}, "shifts": [{"from": "free SiMe3(NHSiMe3)'s C bonded to 3 H and Si", "eV": {"r²SCAN": -0.39, "HSE06": -0.37, "PBEsol": -0.41}, "initial-state_part_in_r²SCAN_eV": 0.52, "final-state_part_in_r²SCAN_eV": -0.91}], "in_r²SCAN": {"bader_charge_without_and_with_the_hole_e": [-0.74, -1.41], "species'_gain_of_bader_electrons_with_the_hole": 0.1, "range_of_the_like_atoms'_initial-state_shifts_from_this_one_eV": [-0.15, 0.11], "correction_for_the_hole's_images_already_included_eV": 3.02}}, {"line": "Zr 3d5/2", "atom": "Zr4", "which_is": "surface Zr bonded to 6 O, and to N of the species", "atoms_like_it_with_itself": 1, "bond_lengths_ang": {"O": [2.05, 2.14, 2.16, 2.17, 2.23, 2.24], "species N": [2.55]}, "height_over_the_clean_face's_outermost_heavy_atom_ang": -1.2, "binding_energy_eV": {"r²SCAN": 186.35, "HSE06": 186.4, "PBEsol": 186.0}, "shifts": [{"from": "the substrate's own line", "eV": {"r²SCAN": 0.24, "HSE06": 0.27, "PBEsol": 0.21}, "initial-state_part_in_r²SCAN_eV": 0.26, "final-state_part_in_r²SCAN_eV": -0.02}], "in_r²SCAN": {"bader_charge_without_and_with_the_hole_e": [2.66, 2.69], "correction_for_the_hole's_images_already_included_eV": 2.42}}, {"line": "O 1s", "atom": "O5", "which_is": "surface O bonded to H and Zr", "atoms_like_it_with_itself": 1, "bond_lengths_ang": {"H": [0.96], "Zr": [2.07]}, "hydrogen_bonds": ["accepted from N, 1.91 Å from the H"], "height_over_the_clean_face's_outermost_heavy_atom_ang": 0.4, "binding_energy_eV": {"r²SCAN": 535.53, "HSE06": 535.47, "PBEsol": 535.58}, "shifts": [{"from": "the substrate's own line", "eV": {"r²SCAN": 0.86, "HSE06": 0.84, "PBEsol": 0.75}, "initial-state_part_in_r²SCAN_eV": -0.1, "final-state_part_in_r²SCAN_eV": 0.96}], "in_r²SCAN": {"bader_charge_without_and_with_the_hole_e": [-1.28, -0.8], "correction_for_the_hole's_images_already_included_eV": 2.54}}], "agreement_of_the_functionals": {"shifts_whose_sign_they_agree_on": 5, "shifts_whose_sign_they_disagree_on": 0, "their_mean_span": "0.07 eV, or 16% of the shifts' mean size"}, "clean_face's_top_atoms'_binding_energies_in_r²SCAN_eV": ["O bonded to H and 2 Zr, 0.0 Å deep: 535.68", "O bonded to H and 2 Zr, 0.3 Å deep: 536.22", "Zr bonded to 7 O, 1.2 Å deep: 186.55", "O bonded to 3 Zr, 1.2 Å deep: 534.07", "Zr bonded to 6 O, 1.7 Å deep: 185.88", "O bonded to 4 Zr, 2.6 Å deep: 534.58", "Zr bonded to 7 O, 2.0 Å deep: 186.24", "O bonded to 3 Zr, 1.8 Å deep: 534.34", "O bonded to 3 Zr, 2.8 Å deep: 534.17"], "structure": {"about": "In Å, with z along the outward normal. The atoms with lines are numbered, and the rest of the species and the slab's nearest atoms follow.", "cell_ang": [[11.97, 0.0, 0.0], [-4.981, 11.115, 0.0], [0.0, 0.0, 25.0]], "atoms": ["Si1 0.00 0.00 0.00", "N2 -0.52 1.45 -0.92", "C3 0.36 2.87 1.65", "Zr4 -0.04 1.53 -3.43", "O5 -2.99 0.17 -1.76", "C -1.21 -0.26 1.41", "H -1.37 0.60 2.06", "H -2.18 -0.53 0.97", "H -0.89 -1.09 2.04", "C -0.07 -1.64 -0.89", "H 0.65 -1.65 -1.71", "H -1.09 -1.85 -1.23", "H 0.22 -2.43 -0.18", "C 1.77 0.22 0.59", "H 2.21 1.17 0.29", "H 2.40 -0.58 0.20", "H 1.84 0.18 1.68", "C -2.41 3.27 0.40", "Si -0.61 2.97 0.04", "C 0.13 4.52 -0.74", "H -2.94 3.54 -0.52", "H -2.53 4.11 1.10", "H -2.89 2.39 0.84", "H 0.20 1.99 2.26", "H 1.43 2.98 1.48", "H 0.05 3.74 2.23", "H -0.63 5.09 -1.28", "H 0.99 4.29 -1.36", "H 0.49 5.18 0.06", "H -1.51 1.21 -1.16", "H -3.83 0.39 -1.35", "O 1.00 0.80 -5.03", "Zr -3.06 0.01 -3.83", "O -0.97 -0.39 -3.34", "O -1.15 3.36 -3.11", "O 1.41 3.14 -3.38", "H -4.50 3.45 -2.04", "O 1.71 0.50 -2.51", "H 2.24 1.07 -1.94", "O -1.86 1.60 -4.72", "O -4.15 4.26 -2.44", "O 1.44 -1.85 -3.98", "H -1.92 9.30 -1.83", "Zr -0.55 -2.42 -3.80", "Zr 0.13 4.93 -3.80", "O -0.29 6.88 -3.43", "O -5.06 -0.59 -3.55", "O -4.21 1.84 -3.78", "O -1.82 -3.94 -3.10", "H -4.21 -2.47 -1.97", "O -1.48 8.52 -2.19", "O 2.12 5.55 -3.90", "O 0.67 -4.23 -3.41", "H -3.23 -5.53 -1.79"]}, "run_times": ["the ground state of a slab in VASP, in PBEsol and then r²SCAN and then HSE06, with its answer to a field (154 atoms): 3,539 s on 16 vCPUs (AMD EPYC).", "a core hole of a slab in VASP, in PBEsol and then r²SCAN and then HSE06, 5 runs (154 atoms): 1,750 to 3,558 s each on 16 vCPUs (AMD EPYC)."]}